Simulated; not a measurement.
{"formula": "Ni1.833Zn1.167V2O8", "space_group": "Cmce", "property": "random alloy", "of": {"alloy": "(Ni1-xZnx)3V2O8", "x": 0.389}, "method": {"name": "r²SCAN+U (U = 2.4 eV on Ni and 1 eV on V) on a special quasirandom cell of 78 atoms, at 0 K and without the entropy of mixing; the gap is HSE06's without spin–orbit coupling, from that cell's highest filled level to its lowest empty one", "program": "The DFT code, and icet 4.0 for the arrangement", "known_error": "In our tests on 44 magnetic insulators of 3d metals, HSE06 missed the measured gap, mostly an edge of absorption, by 0.7 eV on average, and was usually too wide."}, "notes": ["The gap is that of one small arrangement, whose outermost levels may lie on a few atoms, so it can differ in a larger cell.", "r²SCAN+U can choose the wrong magnetic order for an end member, or give one to a crystal that really has none.", "The distances are means over each shared site's 6 nearest atoms.", "Zn is spread evenly over 2 kinds of site, though real atoms may prefer one.", "The formation energy is relative to Ni's fitted energy, hcp Zn, V's fitted energy and O₂'s fitted energy."], "values": {"band_gap_eV": 4.08, "mixing_energy_meV_per_atom": 0.4, "interaction_parameter_eV_per_shared_site": 0.008, "formation_energy_eV_per_atom": -1.969, "net_spin_moment_μB_per_atom": null, "mean_sizes_of_spin_moments_in_atomic_spheres_μB": {"Ni": 1.68}, "density_g_per_cm3": 4.88, "volume_Å3_per_atom": 10.84, "volume_above_vegards_law_percent": 0.0, "mean_nearest_neighbour_distances_Å": {"Ni–O": 2.06, "Zn–O": 2.09}}, "structure": {"cell": {"a": 5.963, "b": 11.457, "c": 8.249}, "sites": [[{"Ni": 0.611, "Zn": 0.389}, "4a", 0, 0, 0], [{"Ni": 0.611, "Zn": 0.389}, "8e", 0.25, 0.1324, 0.25], ["V", "8f", 0, 0.1233, 0.6193], ["O", "8f", 0, -0.0005, 0.2459], ["O", "8f", 0, 0.2494, 0.2289], ["O", "16g", 0.2321, 0.1184, 0.5]], "relaxed_in": "r²SCAN+U", "starting_structure": "one between the relaxed Ni3V2O8 and Zn3V2O8, both begun in the structure of Ni3V2O8, which is a measured one from the Crystallography Open Database"}, "ground_state": {"method": "r²SCAN+U", "program": "dft", "energy_above_hull_meV_per_atom": 0}, "notes_on_the_results": {"notes": ["The cell's spins were started in the ferrimagnetic order that was found for Ni3V2O8. No other start was tried, so a lower state may exist, and a real alloy's spins may be disordered. The mixing energy is taken from each end member's own lowest state, which for Zn3V2O8 has no moments.", "The cell's net moment of 0.08 μB per atom doesn't count as a value, since it depends on how this one arrangement shares the atoms between the two directions of spin.", "The structure is the supercell's average, in Ni3V2O8's symmetry, and the atoms lie up to 0.05 Å from its sites. A learned potential took the relaxation's first steps, and DFT finished it."]}, "run_times": {"this_property": ["The learned potential PET-OMat, first guess at the structure, which DFT may not use, 2 runs (26 atoms): 10 s each on 4 vCPUs.", "r²SCAN+U single point, 11 runs (26 atoms): from 9 s (45 k-points, light settings) to 3.4 min (160 k-points, spin-polarised) on 4 vCPUs, summing to 8.0 min.", "r²SCAN+U single point, 15 runs (spin-polarised, light settings): from 10 s (26 atoms, 45 k-points) to 37 s (52 atoms, 24 k-points) on 16 vCPUs, summing to 5.0 min.", "r²SCAN+U relaxation (26 atoms, 45 k-points, spin-polarised, 6 steps): 1.9 min on 4 vCPUs (AMD EPYC 7R43).", "r²SCAN+U single point with band energies (26 atoms, 160 k-points, bands at 64 k-points, spin-polarised): 2.6 min on 4 vCPUs (Intel Xeon Platinum 8259CL).", "r²SCAN+U single point with band energies, 2 runs (26 atoms, 160 k-points, spin-polarised): 17 s (bands at 27 k-points) and 31 s (bands at 17 k-points) on 16 vCPUs.", "r²SCAN+U single point (26 atoms, 45 k-points, spin-polarised): 19 s on 4 vCPUs (AMD EPYC).", "r²SCAN+U single point, 2 runs: 36 s (26 atoms, 144 k-points) and 8.9 min (78 atoms, 48 k-points, spin-polarised) on 16 vCPUs (Intel Xeon).", "r²SCAN+U relaxation, 2 runs: 14 s (26 atoms, 45 k-points, 6 steps) and 2.3 min (78 atoms, 3×3×3 k-mesh, spin-polarised, 5 steps) on 16 vCPUs.", "r²SCAN+U single point with band energies, 5 runs: from 9 s (26 atoms, 144 k-points, bands at 20 k-points) to 9.7 min (78 atoms, 48 k-points, bands at 37 k-points, spin-polarised) on 16 vCPUs, summing to 14 min.", "The learned potential PET-OMat, relaxations of the shaken end members, with the choice of their supercell (78 atoms): 34 s on 4 vCPUs (Intel Xeon).", "icet and the learned potential PET-OMat, search for a special quasirandom structure, and its relaxation to start DFT from (78 atoms): 33 s on 4 vCPUs (Intel Xeon).", "HSE06 single point with band energies (78 atoms, 8 k-points, bands at 3 k-points, spin-polarised): 4.7 min on 32 vCPUs (Intel Xeon).", "Together these used 12 vCPU-hours.", "Its runs, timed or not, include those on its pure end members."]}}